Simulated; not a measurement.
{"material": "amorphous Fe₆₃B₂₄Nb₁₃", "nominal_atomic_percent": {"B": 24.0, "Fe": 63.0, "Nb": 13.0}, "how_its_cells_were_made": "The learned potential PET-OMat-S 1.0 cooled 4 melts of about 100 atoms (starting temperature 2900 to 3100 K) at 81 to 86 K/ps, with its pressure corrected to DFT's, to 45% of their starting temperature, and then to 300 K in a few ps. VASP, in r²SCAN at one k-point, with collinear spin from a ferromagnetic start, then relaxed each glass's atoms and volume at 0 K. So fast a quench leaves more disorder than a real glass has, and the composition may really crystallise or unmix.", "cell": "Number 1 of 4. One cell's values scatter about the glass's.", "atoms_in_the_cell": {"B": 23, "Fe": 61, "Nb": 13}, "structure": {"method": "A learned potential's quench, relaxed in r²SCAN by VASP.", "cubic_cell_side_angstrom": 10.284, "positions_angstrom": {"B": [[5.95, 0.64, 7.88], [8.97, 8.38, 1.89], [7.67, 5.02, 1.78], [8.94, 4.12, 1.09], [4.75, 2.85, 2.89], [3.52, 5.15, 8.0], [1.24, 6.44, 4.77], [5.21, 2.87, 4.64], [0.36, 4.05, 1.21], [4.05, 2.48, 5.99], [1.56, 7.11, 3.09], [3.81, 2.59, 10.09], [2.09, 7.53, 10.11], [1.84, 8.05, 4.58], [4.81, 3.52, 1.27], [0.84, 3.22, 4.47], [9.63, 9.61, 5.58], [5.67, 9.78, 4.33], [5.18, 6.88, 2.56], [2.94, 0.44, 2.0], [0.43, 0.91, 9.42], [4.8, 1.51, 9.02], [8.99, 1.05, 8.9]], "Fe": [[7.01, 3.91, 5.95], [6.16, 1.22, 3.25], [7.95, 3.23, 8.4], [3.14, 9.21, 0.56], [9.97, 1.44, 5.12], [5.55, 8.18, 0.77], [9.48, 3.64, 6.2], [3.64, 4.64, 10.06], [1.1, 9.19, 9.39], [3.35, 3.05, 8.08], [0.23, 2.21, 7.79], [7.06, 3.1, 1.54], [1.81, 6.21, 8.57], [3.21, 7.13, 1.65], [2.02, 9.21, 3.0], [4.49, 9.02, 2.77], [1.49, 10.05, 5.32], [5.02, 9.63, 9.21], [7.98, 6.09, 5.09], [3.7, 4.99, 2.33], [1.33, 5.0, 3.17], [9.76, 10.14, 3.07], [6.22, 7.79, 4.24], [3.69, 8.94, 5.41], [8.06, 1.0, 1.74], [6.99, 1.25, 9.63], [1.46, 1.4, 3.51], [9.99, 2.48, 2.53], [4.04, 6.97, 9.48], [3.87, 6.88, 7.01], [9.6, 6.14, 1.45], [2.67, 0.85, 9.41], [10.07, 10.03, 7.64], [5.67, 5.6, 0.84], [5.65, 5.08, 8.25], [3.08, 8.87, 8.09], [0.99, 0.54, 1.15], [7.61, 9.45, 8.67], [8.39, 8.16, 6.54], [9.24, 9.83, 0.21], [7.86, 7.7, 0.3], [4.54, 4.49, 6.12], [3.84, 0.68, 7.12], [1.63, 5.62, 0.64], [5.71, 2.63, 7.46], [8.01, 5.59, 7.54], [5.79, 1.1, 5.69], [7.07, 9.24, 2.48], [1.52, 2.92, 9.73], [7.46, 6.84, 2.48], [7.72, 5.28, 9.96], [5.79, 3.32, 9.77], [6.03, 6.41, 6.19], [9.99, 5.99, 6.37], [9.45, 2.29, 0.2], [3.14, 3.59, 4.27], [6.45, 7.3, 8.68], [1.93, 2.09, 6.0], [0.68, 8.11, 1.33], [7.78, 9.99, 4.61], [7.93, 2.19, 4.19]], "Nb": [[8.03, 1.09, 6.79], [1.87, 4.72, 6.23], [4.96, 1.04, 1.13], [5.99, 4.81, 3.58], [3.59, 6.54, 4.39], [2.53, 2.8, 1.73], [9.69, 7.71, 4.01], [1.13, 7.94, 6.66], [9.55, 7.44, 8.87], [9.06, 4.48, 3.61], [3.76, 0.98, 4.13], [5.91, 8.98, 6.64], [10.11, 4.63, 9.1]]}}, "density": {"method": "The volume that VASP's r²SCAN gave after the learned potential's quench.", "known_error": "Against 31 measured amorphous metals it was 3% high on average, and its root-mean-square error in a change was 9%.", "g_per_cm3": 7.42}}